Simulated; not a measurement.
{"reaction": "RhCp(C2Me2)(CO) → RhCp(C2Me2) + CO", "what": "Loss of CO from (2-butyne)(carbonyl)(cyclopentadienyl)rhodium as a neutral molecule, in the gas", "ligands": {"Cp": "cyclopentadienyl", "C2Me2": "2-butyne", "CO": "carbonyl"}, "about": "Each species is calculated as one uncharged molecule in vacuum, in its lowest form found, whatever its form in a real solid, liquid or vapour. Molecules are chosen to fill series, and some have never been made.", "series": ["Loss of CO from MCp(C2Me2)(CO) as a neutral molecule, in the gas", "Loss of CO from RhCp(CO)Z (Z neutral) as a neutral molecule, in the gas"], "method": {"program": "The DFT code, in Gaussian basis sets, with all electrons and scalar relativity (X2C).", "structures": "Shapes, conformers and spins were searched with the learned potential OrbMol-v2. The lowest few of each spin were then relaxed in PBE0-D3(BJ), which also gave the harmonic vibrations. That used x2c-TZVPPall on C and H, and the energies' basis on other atoms.", "energies": "Single points on those structures, each with a search for lower electronic states, in x2c-TZVPPall (quadruple zeta from K on) with added diffuse functions, and with no counterpoise correction. Open shells are unrestricted, and so is a singlet where that lowers it. Each species has the spin that is lowest in ωB97M-V, which is the main method. ωB97M(2) is a double hybrid. Its second-order term can fail badly for a partly filled d shell, above all in the first row.", "CCSD(T)": "On restricted Hartree–Fock orbitals, in x2c-TZVPPall, plus MP2's change on going to x2c-QZVPPall with added diffuse functions. Hf to Hg instead have cc-pwCVTZ-PP and cc-pwCVQZ-PP, with core potentials. The valence is correlated, with any shells just under it, and the rest is frozen. It isn't extrapolated to a complete basis.", "thermal_terms": "An ideal gas at 1 bar, of rigid rotors with PBE0-D3(BJ)'s unscaled harmonic vibrations. The entropy of modes under about 100 cm⁻¹ is damped by Grimme's formula. Only one conformer counts, so entropies and free energies of floppy molecules are rough. All the methods share these terms, and the spin–orbit shift.", "charges_and_bond_orders": "Intrinsic charges and spin populations come from the DFT code's own form of intrinsic atomic orbitals, and bond orders are Wiberg–Mayer indices in similar orbitals.", "spin_orbit_coupling": "Its shift is that of self-consistent two-component PBE0, in a triple-zeta basis with spin–orbit core potentials on heavy atoms. A light degenerate radical has its first-order lowering instead, and a free F, Cl or Br atom has its hydride's shift plus that lowering (an atom's from the DFT code's built-in PBE atom)."}, "check_against_measurements": "This reaction counts as unchecked, as the check had too few cases like it. On 25 measured binding enthalpies of neutral ligands (mostly CO on transition metals, and amines and ethers on group 13), ωB97M-V is off by a mean of 13 kJ/mol (12%), and misses the marks that were set beforehand.", "check_of_the_search": "Of 139 random reactions that were searched again, with 2.5 times the effort and other random starts, 0 of 263 species and 2 of 32 saddles came out over 4 kJ/mol lower. The largest fall in a barrier was 41 kJ/mol (13%). The reaction enthalpies moved by a mean of 0.1 kJ/mol (0.04%). That leaves out 1 whose repeat hadn't ended.", "products_less_reactants": {"enthalpy_at_298_K_kJ_per_mol": {"ωB97M-V": 112.7, "PBE0-D3(BJ)": 135.9, "r²SCAN-D4": 149.0, "ωB97M(2)": 122.3, "CCSD(T)": 118.2}, "agreement": "The 5 values agree on its sign. They span 36 kJ/mol, or 32% of ωB97M-V's.", "its_parts_kJ_per_mol": {"ωB97M-V electronic energy": 119.7, "spin–orbit shift": -0.4, "PBE0-D3(BJ) zero-point energy": -9.4, "heating to 298 K": 2.8}, "PBE0-D3(BJ)_entropy_at_298_K_J_per_mol_K": 156, "ωB97M-V_Gibbs_energy_at_1_bar_kJ_per_mol": {"298 K": 66, "500 K": 35, "700 K": 6}, "D3(BJ)_dispersion's_part_of_PBE0's_value_kJ_per_mol": 12.5}, "the_broken_bond_in_PBE0-D3(BJ)": {"ligand": "CO", "distances_Å": {"Rh–C": 1.816}, "bond_order": 1.13, "relaxed_force_constant_N_per_m": 351, "ligand's_intrinsic_charge_e": -0.11, "ligand's_Bader_charge_e": -0.17, "electronic_energy_to_part_the_unrelaxed_fragments_kJ_per_mol": 256, "their_relaxation_afterwards_kJ_per_mol": {"the rest": -110, "the ligand": -3}}, "ceilings_on_the_rate": {"method": "A rough ceiling, as no path was searched: the equilibrium constant, times the rate at which the two products would rejoin if every collision of hard spheres 5 Å across did so, and at most kT/h. A barrier to rejoining, a change of spin or the need to line up makes the real rate lower, perhaps by powers of ten. It's the forward rate alone, in the high-pressure limit, so a small molecule at a reactor's pressure can be far slower, and a surface far faster. The rates aren't checked against measurements, and an error of 10 kJ/mol changes one 8-fold at 300 °C. The methods share their entropies, whose error can be tenfold too, and isn't in the spread.", "200 °C": {"log10_of_the_rate_per_s": {"ωB97M-V": 5.5, "PBE0-D3(BJ)": 3.0, "r²SCAN-D4": 1.5, "ωB97M(2)": 4.5, "CCSD(T)": 4.9}, "spread_across_methods_in_powers_of_ten": 4.0, "in_ωB97M-V": {"set_by": "the products' parting", "ΔH_kJ_per_mol": 111, "log10_of_the_prefactor_of_exp(−ΔH/RT)_per_s": 17.8}}, "300 °C": {"log10_of_the_rate_per_s": {"ωB97M-V": 7.6, "PBE0-D3(BJ)": 5.5, "r²SCAN-D4": 4.3, "ωB97M(2)": 6.7, "CCSD(T)": 7.1}, "spread_across_methods_in_powers_of_ten": 3.3, "in_ωB97M-V": {"set_by": "the products' parting", "ΔH_kJ_per_mol": 110, "log10_of_the_prefactor_of_exp(−ΔH/RT)_per_s": 17.7}}, "400 °C": {"log10_of_the_rate_per_s": {"ωB97M-V": 9.1, "PBE0-D3(BJ)": 7.3, "r²SCAN-D4": 6.2, "ωB97M(2)": 8.3, "CCSD(T)": 8.6}, "spread_across_methods_in_powers_of_ten": 2.8, "in_ωB97M-V": {"set_by": "the products' parting", "ΔH_kJ_per_mol": 109, "log10_of_the_prefactor_of_exp(−ΔH/RT)_per_s": 17.5}}}, "species": [{"species": "RhCp(C2Me2)(CO)", "name": "(2-butyne)(carbonyl)(cyclopentadienyl)rhodium", "formula": "C10H11ORh", "spin": "singlet", "spins_tried": ["singlet", "triplet"], "starts_relaxed": {"by the learned potential": 38, "by DFT, until clearly higher": 2}, "in_PBE0-D3(BJ)": {"bonds_to_the_centre": [{"ligand": "Cp", "count": 1, "binds": "by 5 of its 5 possible donor atoms", "distances_Å": {"Rh–C": [2.211, 2.275, 2.275, 2.282, 2.307]}, "sum_of_those_bonds'_orders": 0.97, "ligand's_intrinsic_charge_e": -0.41}, {"ligand": "C2Me2", "count": 1, "binds": "by 2 of its 2 possible donor atoms", "distances_Å": {"Rh–C": [2.102, 2.108]}, "sum_of_those_bonds'_orders": 0.95, "ligand's_intrinsic_charge_e": -0.13}, {"ligand": "CO", "count": 1, "distances_Å": {"Rh–C": 1.816}, "bond_order": 1.13, "relaxed_force_constant_N_per_m": 351, "ligand's_intrinsic_charge_e": -0.11}], "angles_degrees": {"C–Rh–C2Me2": [91], "C–Rh–Cp": [137], "C2Me2–Rh–Cp": [132]}, "centre's_charge_e": {"intrinsic": 0.64, "Bader": 0.49}, "dipole_moment_D": 2.15, "highest_filled_level_eV": -5.71, "orbital_gap_eV": 5.17, "zero_point_energy_kJ_per_mol": 469.8, "entropy_at_298_K_J_per_mol_K": 482, "strongest_harmonic_infrared_bands_[cm⁻¹,km/mol]": [[802, 91], [1042, 79], [2069, 173], [2083, 731], [3037, 78]], "atoms_Å": "Rh 0.000 0.000 0.000; C 1.014 0.478 1.905; C -0.227 -0.115 2.261; C -0.214 -1.434 1.752; C 1.061 -1.685 1.165; C 1.828 -0.513 1.266; H 1.325 1.483 2.147; H -1.035 0.363 2.789; H -1.023 -2.146 1.817; H 1.370 -2.611 0.705; H 2.840 -0.375 0.920; C 0.057 -1.708 -2.800; C -0.658 -1.037 -1.713; C -1.675 -0.635 -1.099; C -3.112 -0.476 -0.865; H 0.724 -2.482 -2.415; H 0.674 -0.997 -3.354; H -0.646 -2.171 -3.497; H -3.397 0.577 -0.898; H -3.392 -0.856 0.120; H -3.689 -1.015 -1.621; C 0.106 1.531 -0.971; O 0.162 2.488 -1.601"}}, {"species": "RhCp(C2Me2)", "name": "(2-butyne)(cyclopentadienyl)rhodium", "formula": "C9H11Rh", "spin": "singlet", "spins_tried": ["singlet", "triplet"], "starts_relaxed": {"by the learned potential": 54, "by DFT, until clearly higher": 2}, "in_PBE0-D3(BJ)": {"bonds_to_the_centre": [{"ligand": "Cp", "count": 1, "binds": "by 5 of its 5 possible donor atoms", "distances_Å": {"Rh–C": [2.16, 2.181, 2.223, 2.233, 2.233]}, "sum_of_those_bonds'_orders": 1.38, "ligand's_intrinsic_charge_e": -0.29}, {"ligand": "C2Me2", "count": 1, "binds": "by 2 of its 2 possible donor atoms", "distances_Å": {"Rh–C": [1.925, 1.928]}, "sum_of_those_bonds'_orders": 1.57, "ligand's_intrinsic_charge_e": -0.31}], "angles_degrees": {"C2Me2–Rh–Cp": [180]}, "centre's_charge_e": {"intrinsic": 0.59, "Bader": 0.45}, "dipole_moment_D": 0.28, "highest_filled_level_eV": -6.09, "orbital_gap_eV": 4.53, "zero_point_energy_kJ_per_mol": 447.0, "entropy_at_298_K_J_per_mol_K": 441, "strongest_harmonic_infrared_bands_[cm⁻¹,km/mol]": [[813, 64], [1215, 41], [1468, 32], [3030, 100], [3104, 36]], "atoms_Å": "Rh 0.000 0.000 0.000; C -1.515 1.073 -1.240; C -1.751 -0.343 -1.218; C -0.678 -0.999 -1.878; C 0.285 -0.011 -2.162; C -0.252 1.277 -1.802; H -2.171 1.829 -0.838; H -2.633 -0.821 -0.820; H -0.582 -2.059 -2.047; H 1.253 -0.177 -2.610; H 0.253 2.222 -1.922; C 0.799 1.456 2.823; C 0.635 0.442 1.766; C 0.884 -0.827 1.497; C 1.484 -2.041 2.080; H 1.383 2.299 2.448; H -0.174 1.861 3.111; H 1.291 1.060 3.717; H 0.750 -2.849 2.105; H 1.863 -1.881 3.094; H 2.306 -2.391 1.452"}}, {"species": "CO", "name": "carbon monoxide", "formula": "CO", "smiles": "[C-]#[O+]", "spin": "singlet"}], "run_times": ["search over shapes, conformers and spins, with the learned potential OrbMol-v2, 3 runs (2 to 23 atoms): 11 to 145 s each on 4 vCPUs (AMD EPYC, Intel Xeon).", "PBE0-D3(BJ) relaxations and vibrations, in the DFT code (23 atoms): 230 s on 16 vCPUs (AMD EPYC).", "single points in four functionals, with PBE0's charges and bond orders, in the DFT code (23 atoms): 134 s on 16 vCPUs (AMD EPYC).", "PBE0-D3(BJ) relaxations and vibrations, in the DFT code (21 atoms): 348 s on 8 vCPUs (AMD EPYC).", "single points in four functionals, with PBE0's charges and bond orders, in the DFT code (21 atoms): 783 s on 8 vCPUs (AMD EPYC).", "PBE0-D3(BJ) relaxations and vibrations, in the DFT code (2 atoms): 6 s on 4 vCPUs (AMD EPYC).", "single points in four functionals, with PBE0's charges and bond orders, in the DFT code (2 atoms): 9 s on 4 vCPUs (AMD EPYC).", "PBE0 single points without and with spin–orbit coupling, in the DFT code, 2 runs (21 to 23 atoms): 24 to 32 s each on 8 vCPUs (AMD EPYC).", "CCSD(T) in a triple-zeta basis, and MP2 in a quadruple-zeta one, in the DFT code (23 atoms): 38 s on one H200.", "CCSD(T) in a triple-zeta basis, and MP2 in a quadruple-zeta one, in the DFT code (21 atoms): 682 s on 32 vCPUs (AMD EPYC).", "PBE0 single points without and with spin–orbit coupling, in the DFT code (2 atoms): 3 s on 4 vCPUs (AMD EPYC).", "CCSD(T) in a triple-zeta basis, and MP2 in a quadruple-zeta one, in the DFT code (2 atoms): 3 s on 4 vCPUs (AMD EPYC).", "PBE0-D3(BJ) single points of the two unrelaxed fragments, in the DFT code (21 atoms): 84 s on 8 vCPUs (AMD EPYC)."]}